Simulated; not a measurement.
{"formula": "Na2ZnAlF7", "space_group": "Imma", "property": "Bader charges", "method": {"name": "r²SCAN, with Bader's analysis of the density", "program": "our DFT code", "known_error": "In our tests on over 100 crystals, our DFT code's and VASP's mean charges of an element differed by 0.01 e in the median, and by about 0.3 e at most, in perchlorates, where our DFT code's match a calculation with all the electrons."}, "notes": ["Sites are numbered by element in the order of the structure's list, and are given only where an element's atoms differ by 0.05 e or more.", "A Bader charge is not an oxidation state: in a salt it's usually smaller, and in an alloy it also counts how the atoms share the space.", "Our own script averages the atoms' charges, and gives any maximum of the density on a bond between two like atoms of a non-metal or metalloid to those atoms.", "The remaining notes are on the crystal's structure and ground state.", "The gap of a halide in r²SCAN is typically 25 to 35% too narrow, by our tests."], "structure": {"cell": {"a": 7.052, "b": 10.104, "c": 7.352}, "sites": [["Na", "4a", 0, 0, 0], ["Na", "4c", 0.25, 0.25, 0.25], ["Zn", "4d", 0.25, 0.25, 0.75], ["Al", "4b", 0, 0, 0.5], ["F", "4e", 0, 0.25, 0.8745], ["F", "8h", 0, 0.0829, 0.278], ["F", "16j", 0.1862, 0.112, 0.5638]], "relaxed_in": "r²SCAN", "starting_structure": "a measured one from the Crystallography Open Database"}, "values": {"mean_charges_e": {"Na": 0.92, "Zn": 1.53, "Al": 2.64, "F": -0.86}, "charges_of_unlike_sites_e": {"F1": -0.8, "F2": -0.89, "F3": -0.86}, "mean_basin_volumes_Å3": {"Na": 9.0, "Zn": 8.2, "Al": 3.0, "F": 14.5}}, "ground_state": {"method": "r²SCAN", "program": "our DFT code", "energy_above_hull_meV_per_atom": 7, "magnetic_order": "none"}, "run_times": {"this_property": ["Our DFT code, r²SCAN single point with Bader charges (22 atoms, 144 k-points): 24 s on 4 vCPUs (AMD EPYC)."]}}